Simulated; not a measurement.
{"formula": "PbCuF4", "space_group": "I4/mcm", "property": "relaxed structure and formation energy", "method": {"name": "r²SCAN+U (U = 3 eV on Cu)", "program": "dft", "known_error": "On oxides, oxysalts and halides of mono- and divalent Cu in our tests, each left out of the fit of its elements' energies, it missed measured formation enthalpies by 0.02 eV per atom on average. Its competing phases and elements may have used any of our builds. Put on one zero, their energies agreed within 0.13 meV per atom in nine of ten, but about one magnetic run in fifty ended in another state."}, "notes": ["A learned potential took the relaxation's first steps, and DFT finished it. No distortion of lower symmetry was looked for, except any that an order of spins or orbitals brings, so the crystal may be unstable against one.", "The values with spin–orbit coupling rest on a further run, with no atom moved and the spins started along c. All the others leave it out. In our tests on four compounds of Pb, formation energies lay 0.12 eV per atom below measured enthalpies on average without the coupling, and 0.03 below with it.", "The hull is built from a list of measured and predicted phases of these elements, in the same method. Most of those were relaxed by a learned potential and then loosely by DFT, which in a few left the potential's cell as it was.", "The energies of the metals with a U, and of O₂, F₂ and Cl₂, each have a shift that is fitted to measured formation enthalpies.", "The formation energy is relative to fcc Pb, Cu's fitted energy and F₂'s fitted energy.", "Its gap is called direct or indirect in the zone of the magnetic cell, which is twice as large as the crystal's primitive cell and folds its bands.", "In our tests on five chlorides and bromides, the gap in r²SCAN with a U was up to 1.5 eV too narrow. We have tested no fluoride, whose gap may be several eV too narrow.", "r²SCAN+U can choose the wrong magnetic order, or give one to a crystal that really has none.", "Where Cu is beyond divalent, the gap and the moments can be false: r²SCAN with a U gave both to LaCuO₃, whose films are paramagnetic metals (Wang et al., arXiv:2504.07369, 2025)."], "caution": "Some of these results are doubtful; see the notes after them.", "values": {"formation_energy_eV_per_atom": -2.231, "energy_above_hull_meV_per_atom": 7, "band_gap_eV": 2.64, "gap_is_direct": false, "least_direct_gap_eV": 2.66, "density_g_per_cm3": 6.53, "volume_Å3_per_atom": 14.7, "magnetic_order": "antiferromagnetic", "kind_of_order_is_decided_in_this_method": true, "net_moment_μB_per_formula_unit": 0.0, "formation_energy_with_spin_orbit_eV_per_atom": -2.166, "band_gap_with_spin_orbit_eV": 2.56, "dimensions_of_bonding": 3, "is_polar": false, "nearest_neighbours_Å": {"Cu–F": 1.9, "Pb–F": 2.54}, "neighbours": {"Pb": "8 F at 2.54 Å [PbF₈ square antiprism]", "Cu": "4 F at 1.90 Å [CuF₄ square]", "F": "1 Cu at 1.90 Å and 2 Pb at 2.54 Å"}, "shortest_distances_of_other_pairs_Å": {"Pb–Cu": 3.93}, "lowest_mixture_of_other_formulas": [{"formula": "Pb2CuF6", "space_group": "P2_1/c", "share_of_atoms": 0.75, "formation_energy_eV_per_atom": -2.358, "structure_is_from": "our own calculations"}, {"formula": "CuF2", "space_group": "P2_1/c", "share_of_atoms": 0.25, "formation_energy_eV_per_atom": -1.878, "structure_is_from": "the Materials Project"}], "energy_above_that_mixture_meV_per_atom": 7}, "structure": {"cell": {"a": 5.71, "c": 10.816}, "sites": [["Pb", "4a", 0, 0, 0.25], ["Cu", "4d", 0, 0.5, 0], ["F", "16l", 0.1692, 0.6692, 0.1215]], "relaxed_in": "r²SCAN+U (U = 3 eV on Cu)", "before_relaxation": {"source": "a calculated one, made by putting other elements into a structure from the Materials Project or the Crystallography Open Database and relaxing it with the learned potential PET-OMat", "space_group": "I4/mcm", "cell": {"a": 5.836, "c": 10.831}, "sites": [["Pb", "4a", 0, 0, 0.25], ["Cu", "4d", 0, 0.5, 0], ["F", "16l", 0.1671, 0.6671, 0.1231]]}}, "notes_on_the_results": {"notes": ["The lowest orders that were compared lie within 1 meV per magnetic atom of each other, so in this method the crystal would order only below about 10 K, if at all, unless other pairs of spins couple more strongly.", "Through its 8 F, Pb shares edges with 4 Pb, and corners with 8 Cu. Through its 4 F, Cu shares corners with 8 Pb.", "Learned potentials relaxed some other structures of this formula and put them higher, and DFT didn't calculate them, so one may still be lower. The nearest is in space group C2/m, and is estimated to lie about 25 meV per atom higher.", "The relaxed crystal is itself among the listed phases, one from our own calculations.", "Occupations of the d shells' natural orbitals, out of 1 for each spin, with U = 3 eV on Cu: Cu, majority 1.00 × 2, 0.99 × 2, 0.98 and minority 1.00 × 2, 0.99, 0.98, 0.24.", "The electrons with a U may settle in several states, and this is the lowest that a search found in this cell."]}, "run_times": {"relaxation_and_ground_state": ["r²SCAN+U single point, 12 runs: from 7 s (12 atoms, 75 k-points, light settings) to 34 s (24 atoms, 32 k-points, spin-polarised, light settings) on 4 vCPUs (Intel Xeon), summing to 3.7 min.", "r²SCAN+U single point (24 atoms, 32 k-points, spin-polarised, light settings): 11 s on 16 vCPUs (Intel Xeon).", "r²SCAN+U search for the lowest filling of the orbitals, 2 runs (spin-polarised, light settings): 19 s (24 atoms, 8 k-points) and 32 s (12 atoms, 16 k-points) on 4 vCPUs (Intel Xeon).", "r²SCAN+U relaxation (12 atoms, 75 k-points, spin-polarised, 7 steps): 29 s on 4 vCPUs (Intel Xeon).", "r²SCAN+U relaxation, 3 runs (spin-polarised, 2 steps): from 8 s (12 atoms, 245 k-points) to 24 s (24 atoms, 128 k-points) on 16 vCPUs, summing to 48 s.", "r²SCAN+U single point with band energies, 2 runs (24 atoms, 128 k-points, spin-polarised): 35 s (bands at 12 k-points) and 50 s (bands at 42 k-points) on 16 vCPUs (Intel Xeon).", "r²SCAN+U single point with band energies (24 atoms, 16 k-points, bands at 10 k-points, spin-polarised): 30 s on 4 vCPUs (Intel Xeon).", "r²SCAN+U+SOC single point with band energies (24 atoms, 16 k-points, bands at 10 k-points): 41 s on 16 vCPUs (Intel Xeon).", "Together these used 71 vCPU-minutes."]}}